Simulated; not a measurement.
{"formula": "MnCoNiZn", "space_group": "F-43m", "property": "optical response and colour of a metal", "method": {"name": "r²SCAN", "program": "dft", "known_error": "In our tests on 21 metals, its reflectance near 633 nm missed the measured one by 4 percentage points in the median, but by 19 to 28 in copper, TiN and AuAl₂, and in an earlier test by 38 in VN."}, "notes": ["The spectrum is that of independent particles, without local fields or spin–orbit coupling. The free electrons' damping isn't calculated, but taken as 0.1 eV. The transitions between bands are smeared by 0.1 eV, and their lifetimes, which would smooth peaks and dips, are left out.", "A reflectance is a flat surface's at normal incidence, and the colour is that of its mirror reflection in daylight. They and ε are means over polarisations. The film is free-standing and has that mean ε, and the sunlight is AM1.5G. The sphere is far smaller than the wavelength, and a value for a range is a mean over photon energy. The dip is the lowest clear local minimum from 390 to 750 nm, and its place is only rough.", "These are the figures of the magnetic order that is given, and can change much with that order. The plasma energy and colour can be far off if the moments are false.", "The lowest plasmon is taken as the first energy at which ε₁ rises through zero with an ε₂ under 2, or under 5 if that zero is sharp. The strongest peak of energy loss can lie far higher. Over 8 eV ε₁ often grazes zero, so the plasmon can be many eV wide, and another zero could have counted. Its energy hasn't been tested against measurement.", "The remaining notes are on the crystal's structure and ground state.", "r²SCAN puts the magnetic metals Cr, Fe and Co too low in energy beside many of their compounds, so one that has been made can seem unstable, most of all where that element is among its competing phases.", "r²SCAN can give a metal moments that are too large, or that the real one lacks, and can choose the wrong order."], "structure": {"cell": {"a": 5.722}, "sites": [["Mn", "4a", 0, 0, 0], ["Co", "4c", 0.25, 0.25, 0.25], ["Ni", "4d", 0.75, 0.75, 0.75], ["Zn", "4b", 0.5, 0.5, 0.5]], "relaxed_in": "r²SCAN", "starting_structure": "a calculated one from the Open Quantum Materials Database"}, "values": {"unscreened_plasma_energy_of_free_electrons_eV": 4.97, "lowest_plasmon_eV": 15.0, "interband_onset_eV": null, "reflectance_percent": {"450 nm": 43, "550 nm": 57, "633 nm": 60, "650 nm": 59}, "permittivity_at_633_nm": {"ε1": -2.0, "ε2": 27}, "dip_in_reflectance": {"wavelength_nm": 460, "reflectance_percent": 42}, "interband_ε2": {"0.5 eV": 45, "0.75 eV": 22, "1 eV": 15, "1.25 eV": 17, "1.5 eV": 22, "2 eV": 25, "3 eV": 20, "5 eV": 6.1}, "plasmonic_quality_−ε1/ε2_at_633_nm": 0.07, "colour_CIELAB": {"L*": 80, "a*": -4, "b*": 12, "C*": 13}, "sunlight_absorbed_by_an_opaque_piece_percent": 43, "daylight_through_a_10_nm_film_percent": 21, "absorption_of_a_small_sphere_in_water_um2_per_um3": {"400 to 700 nm": 14, "700 to 1350 nm": 5.9}, "mean_interband_ε2_from_800_to_2500_nm": 22}, "ground_state": {"method": "r²SCAN", "program": "dft", "energy_above_hull_meV_per_atom": 70, "magnetic_order": "ferromagnetic"}, "notes_on_the_results": {"notes": ["The mean ε₁ first rises through zero at 1.14 eV, but with an ε₂ of 18 that is too damped to count as a plasmon. The lowest zero that is sharp, or has little loss, is the plasmon at 15.00 eV.", "Up to 8 eV, the mean ε₂ of the transitions between bands has local peaks of 29 at 1.8 eV, 21 at 3.1 eV and 5.6 at 7.4 eV. It is already over 1 at 0.3 eV, the lowest energy that is looked at, so no onset is given. A clear window, in which it stays under 1 just above the plasmon, is looked for only where the plasmon lies under 5 eV.", "Between 0.5 and 5 eV, a small sphere of it in water absorbs with its most prominent peak at 2.54 eV, where its cross-section for each volume is 22 μm² per μm³ and ε is −1.7 + 12i. By 5 eV that cross-section has risen further, to 84. The sphere's plasmon needs ε₁ near −3.5 and a small ε₂."]}, "run_times": {"this_property": ["r²SCAN single point with independent-particle optics (4 atoms, 17×17×17 k-mesh, 67 bands, k·p interpolation between the k-points, spin-polarised): 1.9 min on 4 vCPUs (AMD EPYC)."]}}